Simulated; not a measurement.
{"formula": "SrCaFeO4", "space_group": "I4mm", "property": "band gap", "method": {"name": "HSE06, without phonons or spin–orbit coupling", "program": "dft", "known_error": "In our tests HSE06 and r²SCAN disagreed on which magnets are half-metals, as on Co₂MnSi and Co₂FeSi, and we have no test of one spin's gap against measurement."}, "notes": ["HSE06 exaggerates a metal's splitting of the spins, and can make a half-metal of one that really has no such gap, or no moments.", "The calculation keeps the crystal's symmetry, so it could miss a gap that needs orbitals or charges to order, or atoms to pair.", "The remaining notes are on the crystal's structure and ground state.", "r²SCAN+U can choose the wrong magnetic order, or give one to a crystal that really has none."], "caution": "The crystal's structure or ground state is in some doubt; see the notes after the results.", "structure": {"cell": {"a": 3.807, "c": 12.115}, "sites": [["Sr", "2a", 0, 0, 0], ["Ca", "2a", 0, 0, 0.2861], ["Fe", "2a", 0, 0, 0.6462], ["O", "2a", 0, 0, 0.4825], ["O", "2a", 0, 0, 0.8037], ["O", "4b", 0, 0.5, 0.1493]], "relaxed_in": "r²SCAN+U (U = 2.5 eV on Fe)", "starting_structure": "a calculated one from the Alexandria database"}, "values": {"band_gap_eV": 0.0, "gap_of_one_spin_eV": 2.2, "sizes_of_the_largest_moments_within_atomic_spheres_μB": {"Fe": 3.48}}, "ground_state": {"method": "r²SCAN+U", "program": "dft", "energy_above_hull_meV_per_atom": 26, "band_gap_eV": 0.0, "magnetic_order": "ferromagnetic"}, "notes_on_the_results": {"notes": ["It is a half-metal in HSE06: the minority spin has a gap of 2.20 eV, with the Fermi level about 1.7 eV above the gap's lower edge.", "In r²SCAN+U it is a half-metal too.", "The remaining notes are on the crystal's structure and ground state.", "The Fe ions lie on a symmetry axis and, by a rough count from the net moment, may have their d level partly filled, and no run started from a Jahn–Teller distortion that alternates from ion to ion. So r²SCAN+U could have missed a gap that needs such a distortion, or an order of the orbitals or charges.", "The crystal comes out as a metal with its U, which suits insulators: a U favours moments, and an order of charges or orbitals that would open a gap can be missed."]}, "run_times": {"this_property": ["HSE06 single point with band energies, 2 runs (7 atoms, 147 k-points, bands at 5 k-points, spin-polarised): 88 to 94 s each on 16 vCPUs (AMD EPYC).", "PBEsol+U single point, 6 runs (7 atoms, 32 k-points, spin-polarised): 6 to 11 s each on 4 vCPUs (AMD EPYC), summing to 48 s.", "PBEsol+U search for the lowest filling of the orbitals (7 atoms, 32 k-points, spin-polarised, light settings): 25 s on 4 vCPUs (AMD EPYC).", "Together these used 53 vCPU-minutes."]}}